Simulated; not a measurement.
{"formula": "Fe3C", "space_group": "Pnma", "property": "relaxed structure and ground state", "method": {"name": "rVV10", "program": "VASP 6.6.1", "in_general": "The crystal is relaxed with density functional theory in VASP, a plane-wave PAW code, using rVV10, a nonlocal van der Waals functional, with spin. DFT starts from a learned potential's guess (PET-MAD or PET-OMat) where that lies near the starting structure, and from the starting structure too where the guess goes far. A few collinear magnetic orders are tried wherever a moment survives, and the relaxation keeps the starting symmetry unless such an order lowers it. All this is at 0 K, for perfectly ordered crystals, without zero-point energy, spin–orbit coupling or a Hubbard U. VASP gives the energies, forces and stresses, and our own optimiser moves the atoms and the cell, with the stress corrected for the finite cutoff.", "caveats": ["This functional's exchange is a GGA's, which makes a magnetic insulator's gap far too narrow, or closes it. In our test rev-vdW-DF2 gave NiCl₂ 1.0 eV, where HSE06 gave 4.2."]}, "notes": ["This functional's exchange is a GGA's, which makes a magnetic insulator's gap far too narrow, or closes it. In our test rev-vdW-DF2 gave NiCl₂ 1.0 eV, where HSE06 gave 4.2."], "structure": {"cell": {"a": 5.036, "b": 6.773, "c": 4.495}, "sites": [["Fe", "4c", 0.0362, 0.25, 0.1639], ["Fe", "8d", 0.1773, 0.0682, 0.6689], ["C", "4c", 0.3776, 0.25, 0.9363]], "relaxed_in": "rVV10", "starting_structure": "a measured one from the Crystallography Open Database", "before_relaxation": {"space_group": "Pnma", "cell": {"a": 5.092, "b": 6.741, "c": 4.527}, "sites": [["Fe", "4c", 0.0388, 0.25, 0.1578], ["Fe", "8d", 0.1834, 0.0689, 0.6656], ["C", "4c", 0.3764, 0.25, 0.9426]]}}, "values": {"volume_Å3_per_atom": 9.58, "density_g_per_cm3": 7.78, "formation_energy_eV_per_atom": 0.115, "band_gap_eV": 0.0, "magnetic_order": "ferromagnetic", "net_spin_moment_μB_per_formula_unit": 5.38, "largest_atomic_spin_moment_μB": 1.83}, "measured": ["Measured at an unlisted temperature: a = 5.092 Å, b = 6.741 Å and c = 4.527 Å (Fruchart et al., Journal of Solid State Chemistry, 1984; COD 1008725). The relaxed volume is 1.3% smaller. In the measured cell, the relaxed fractional coordinates put every atom within 0.04 Å of its measured place."], "notes_on_the_results": {"notes": ["Relaxed Fe₃C: space group Pnma, 16 atoms in the primitive cell, 9.58 Å³ per atom, 7.78 g/cm³", "Neighbours: Fe1 has 2 C at 1.97 and 2.00 Å (145° apart) and 12 Fe at 2.52 to 2.68 Å. Fe2 has 3 C (1 at 1.99, 1 at 2.00 and 1 at 2.41 Å, the nearest two 98° apart) and 11 Fe at 2.46 to 2.68 Å. C has 8 Fe (6 at 1.97 to 2.00 and 2 at 2.41 Å).", "Formation energy: 0.115 eV per atom, from ferromagnetic bcc Fe (space group Im-3m) and graphite (space group P6_3/mmc).", "Magnetism: ferromagnetic, with a net moment of 5.38 μB per formula unit (μ₀M = 1.636 T). The moments within atomic spheres, whose radii are about 0.4 of each atom's shortest bond and so grow with it, are Fe1 1.83, Fe2 1.74, C −0.12 μB.", "This is the lowest state found from 16 collinear starts. On the structure relaxed from parallel spins, rougher runs with fewer k-points give the states these energies in meV per Fe, by the share of pairs that are opposed: parallel, 0; none of Fe2–Fe2 at 2.46 Å, all at 2.52 Å, all of Fe1–Fe2 at 2.52 Å and all of Fe2–Fe2 at 2.54 Å (1.2 to 1.5 μB on Fe), +74; none of Fe2–Fe2 at 2.46 Å, all at 2.52 Å, none of Fe1–Fe2 at 2.52 Å and all of Fe2–Fe2 at 2.54 Å (1.4 μB on Fe), +76; all of Fe2–Fe2 at 2.46 Å, half at 2.52 Å, all of Fe1–Fe2 at 2.52 Å and half of Fe2–Fe2 at 2.54 Å (0.7 to 1.4 μB on Fe), +90. With each relaxed and with the full k-points, the best other state lies 58 meV per Fe higher. The list leaves out further states, from +79 up.", "Band gap (rVV10): none, so it is a metal. The density of states at the Fermi level, averaged over about 0.1 eV, is 0.83 per eV per atom. Its spin polarisation is 19%, in favour of the minority spin."]}, "run_times": {"this_calculation": ["VASP, rVV10 single point, 19 runs: from 65 s (16 atoms, 36 k-points, spin-polarised, light settings) to 31 min (32 atoms, 80 k-points, spin-polarised, light settings) on 32 vCPUs, summing to 1.9 h.", "The learned potential PET-OMat, finite-difference Hessian to precondition DFT's relaxation, 3 runs (16 atoms): 7 to 13 s each on 4 vCPUs (AMD EPYC), summing to 33 s.", "VASP, rVV10 relaxation, 3 runs (16 atoms, spin-polarised): from 14 min (144 k-points, 5 steps) to 22 min (320 k-points, 3 steps) on 32 vCPUs, summing to 55 min.", "VASP, rVV10 single point with band energies (16 atoms, 320 k-points, bands at 165 k-points, spin-polarised): 21 min on 32 vCPUs (AMD EPYC).", "Together these used 100 vCPU-hours."]}}